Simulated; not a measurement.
{"step": "Me-amd* + HI* → HMe-amd* + I*", "abbreviations": {"HMe-amd": "N,N'-dimethylacetamidine, C4H10N2", "Me-amd": "N,N'-dimethylacetamidinate, C4H9N2"}, "face": "Ir(111)", "about": "Part of a network of reactions for the thermal atomic layer deposition of Ir on itself. The slab was cut from the crystal at rev-vdW-DF2's lattice (a = 3.859 Å), and is 11.1 Å thick, with its lowest 67% of atoms held. In rev-vdW-DF2's tests of this slab with Cl, CO and an adatom, a finer k-mesh than the energies' moved an energy of adsorption by up to 0.02 eV (1.0%), a wider cell (where the site was the same) by 0.05 eV (2.3%), and more held layers by 0.06 eV (2.9%), where the percentages are of those energies' mean size.", "method": "Plane-wave PAW DFT in our DFT code. rev-vdW-DF2 made the structures and vibrations, from starts that learned potentials proposed, and r²SCAN+rVV10, optB88-vdW and RPBE are single points on those structures. optB88-vdW is close kin to rev-vdW-DF2, so their agreement shows little, and RPBE has no dispersion, so it binds large fragments too weakly. A star marks what is adsorbed. Each fragment is alone in its cell on a clean face, where a film that grows is crowded and rough. Energies are electronic, with no zero-point energy unless they say so. The slab is Ir96, with its lowest 64 atoms held, in a cell of 1.03 nm² by 30 Å, with a dipole correction. Its k-mesh is 2×2 shifted for structures and 3×3 shifted for energies, which are extrapolated from a Gaussian smearing of 0.2 eV. Each energy had a search for lower electronic states. rev-vdW-DF2's also tested for a magnet, and the other methods have spin only where it found one. Wavenumbers are with the slab held still, so by the reduced mass the stretch of a bond to one of its atoms is too low, by up to about half where that atom is much the lighter. Reactants and products are each at their lowest found, and apart, from runs that aren't among those timed here. Atoms count as bonded within 1.22 times the sum of their covalent radii plus 0.1 Å, and hollows of different stacking aren't told apart.", "search": "The learned potential PET-MAD began 18 scans and 40 guesses with the bonds half made, and refined the lowest, which it also tried at 24 other places. Another learned potential climbed from 32 copies of the lowest tops. DFT tried 2 of the lowest paths, and a lower one may exist. Moves between sites and conformers are taken to be faster than the step. One calculator jumped between all these structures, which is the likely cause of any warning on its trajectory's energy.", "known_errors": ["Against 15 barriers of small molecules on Ru, Rh, Ir and NiAl, derived from measurements (three are those of functionals that match molecular beams, one of them RPBE), the mean absolute error was 0.41 eV (46% of the mean size) in rev-vdW-DF2, 0.50 (55%) in r²SCAN+rVV10, 0.35 (39%) in optB88-vdW and 0.16 (18%) in RPBE. On average rev-vdW-DF2 put the 7 from the gas 0.56 eV (77%) too low, the 5 splittings on the surface 0.29 eV (31%) too low and the 3 recombinations 0.28 eV (22%) too high. In rev-vdW-DF2, 29 differences between them of over 0.2 eV (0.87 on average) were 58% off, and 86% had the right sign. So rev-vdW-DF2 missed our pass mark (0.2 eV and 25%, with differences under 50% off and 85% right in sign). RPBE met it. Trends between faces are barely tested. No measured case had a halogen, a precursor or a large ligand, or was on Mo or a silicide.", "A random 162 steps were searched again on PET-MAD alone, about three times as hard and from another seed. In rev-vdW-DF2 its top was over 0.1 eV lower (about 14% of a typical barrier) in 24, and that much higher in 11. Only 10 of the lower ones were converged saddles that lead to the products, and those were at most 0.5 eV lower.", "As a test of the program alone, VASP made r²SCAN+rVV10 single points on the same structures for 1099 steps of smaller fragments without spin. Its barriers differed from our DFT code's by a mean 0.004 eV (0.6% of their mean size), and by at most 0.03."], "outcome": "The top is a saddle that was converged on DFT's forces, with a negative curvature along its mode. DFT relaxations from its two sides gave the structures before and after it. Those could stop at 0.05 eV/Å, so either may be a shelf and no true minimum.", "top_above_the_reactants_eV": {"rev-vdW-DF2": 0.23, "r²SCAN+rVV10": 0.23, "optB88-vdW": 0.23, "RPBE": 0.48, "range": "0.25 eV, 85% of their mean size (0.00 eV without RPBE)"}, "reaction_energy_eV": {"rev-vdW-DF2": -1.65, "r²SCAN+rVV10": -1.85, "optB88-vdW": -1.51, "RPBE": -1.18, "range": "0.67 eV, 43% of their mean size (0.34 eV without RPBE)", "signs": "agree"}, "rates": {"about": "By transition-state theory, at kT/h over the highest in free energy of the top and the two sides, with no tunnelling, diffusion or count of equivalent paths. Where two fragments meet, a constant is per site, and is to be multiplied by both coverages. The adsorbate's atoms vibrate harmonically on a rigid slab, with imaginary modes and those under 50 cm⁻¹ raised to that, which understates the entropy of what is loosely bound.", "°C": [200, 300, 400], "forward": {"rev-vdW-DF2_zero_point_change_to_the_top_eV": -0.01, "rev-vdW-DF2_prefactor_over_the_top_at_300_°C_per_s": "4.5e+11", "log10_rate_constant_per_s": {"rev-vdW-DF2": [9.4, 9.8, 10.0], "r²SCAN+rVV10": [9.3, 9.7, 10.0], "optB88-vdW": [9.4, 9.8, 10.0], "RPBE": [6.7, 7.5, 8.2], "range": [2.7, 2.3, 1.8], "range_without_RPBE": [0.1, 0.1, 0.0]}}, "backward": {"rev-vdW-DF2_zero_point_change_to_the_top_eV": -0.17, "rev-vdW-DF2_prefactor_over_the_top_at_300_°C_per_s": "1.0e+14", "log10_rate_constant_per_s": {"rev-vdW-DF2": [-4.2, -1.0, 1.4], "r²SCAN+rVV10": [-6.4, -2.7, -0.2], "optB88-vdW": [-2.7, 0.3, 2.4], "RPBE": [-1.9, 0.9, 3.0], "range": [4.5, 3.6, 3.2], "range_without_RPBE": [3.7, 3.0, 2.6]}}}, "in_rev-vdW-DF2": {"apart": {"Me-amd*": "N to 1 Ir (×2)", "HI*": "I to 1 Ir", "HMe-amd*": "N to 2 Ir; C to 1 Ir; N to 1 Ir", "I*": "I to 3 Ir"}, "along_the_path": {"before": {"eV_against_the_top_on_the_structures_mesh": -0.02, "parting_I16–H17_Å": 1.69, "forming_N5–H17_Å": 2.69, "bonded": "N to 1 Ir (×2); I to 1 Ir"}, "top": {"eV_against_the_top_on_the_structures_mesh": 0.0, "parting_I16–H17_Å": 1.68, "forming_N5–H17_Å": 2.06, "bonded": "N to 1 Ir (×2); I to 1 Ir"}, "after": {"eV_against_the_top_on_the_structures_mesh": -1.31, "parting_I16–H17_Å": 2.96, "forming_N5–H17_Å": 1.04, "bonded": "N to 1 Ir (×2); I to 3 Ir"}}, "at_the_top": {"bonds_to_the_slab_Å": {"N5–Ir(s)": [2.08], "N11–Ir(s)": [2.06], "I16–Ir(s)": [2.7]}, "own_bonds_Å": {"C1–N5": 1.47, "N5–C6": 1.35, "C6–C7": 1.51, "C6–N11": 1.33, "N11–C12": 1.46, "I16–H17": 1.68}, "bader_charge_e": -0.05, "bader_charges_e": {"C1": 0.31, "N5": -1.03, "C6": 0.99, "C7": 0.02, "N11": -1.06, "C12": 0.32, "I16": 0.21}, "work_function_eV": {"clean": 5.75, "with_it": 3.91}, "d_band_centre_of_the_bonded_atoms_when_clean_eV": -2.13, "largest_move_of_a_slab_atom_Å": 0.12, "wavenumbers_cm-1": "197i 32 62 72 97 100 119 140 171 218 236 248 274 291 360 395 404 457 523 543 630 814 967 1002 1020 1070 1078 1100 1128 1135 1341 1356 1367 1393 1403 1414 1420 1428 1437 1461 1480 1811 2879 2893 2942 2952 2958 2982 2988 3027 3064", "structure_Å": "C1 0.00 0.00 2.92; H2 -0.11 1.00 2.49; H3 1.07 -0.28 2.84; H4 -0.29 0.05 3.99; N5 -0.85 -0.92 2.17; C6 -1.21 -2.09 2.76; C7 -0.68 -2.41 4.14; H8 0.35 -2.05 4.23; H9 -1.28 -1.94 4.93; H10 -0.68 -3.49 4.31; N11 -2.03 -2.94 2.15; C12 -2.59 -4.04 2.94; H13 -3.53 -4.37 2.46; H14 -2.83 -3.73 3.96; H15 -1.91 -4.91 2.96; I16 -4.25 -0.29 2.67; H17 -2.61 -0.28 3.04; Ir(s) -0.92 -0.65 0.12; Ir(s) -2.30 -3.02 0.11; Ir(s) -3.72 -0.62 0.05"}}, "run_times": ["a search for a fragment's poses with the learned potential PET-MAD (111 atoms): 631 s on 16 vCPUs (AMD EPYC).", "a search for a step's saddles with the learned potential PET-MAD (113 atoms): 2,982 s on 16 vCPUs (AMD EPYC).", "rev-vdW-DF2 search for a saddle and its ends in our DFT code, with the learned potential PET-MAD choosing the steps (113 atoms): 1,690 s on 16 vCPUs (AMD EPYC).", "rev-vdW-DF2 relaxation of a slab in our DFT code (96 atoms): 58 s on 16 vCPUs (AMD EPYC).", "rev-vdW-DF2 single point on a slab in our DFT code, with a search for lower electronic states, 3 runs (96 to 113 atoms): 37 to 2,133 s each on 16 vCPUs (AMD EPYC, Intel Xeon).", "r²SCAN+rVV10 single point on a slab in our DFT code, with a search for lower electronic states, 2 runs (96 to 113 atoms): 276 to 388 s each on 16 vCPUs (AMD EPYC).", "optB88-vdW single point on a slab in our DFT code, with a search for lower electronic states, 2 runs (96 to 113 atoms): 70 to 154 s each on 16 vCPUs (AMD EPYC).", "RPBE single point on a slab in our DFT code, with a search for lower electronic states, 2 runs (96 to 113 atoms): 52 to 287 s each on 16 vCPUs (AMD EPYC, Intel Xeon).", "searches for saddles and their ends with a learned potential, and not DFT (113 atoms): 33 s on one shared H100.", "rev-vdW-DF2 force constants of an adsorbate by finite differences in our DFT code, 3 runs (113 atoms): 815 to 1,791 s each on 16 vCPUs (AMD EPYC, Intel Xeon)."]}